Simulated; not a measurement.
{"formula": "Sc2TiAs3", "space_group": "I4/mmm", "property": "relaxed structure and formation energy", "method": {"name": "r²SCAN", "program": "dft", "known_error": "On compounds other than oxides and halides in our tests, it missed measured formation enthalpies by 0.06 eV per atom and volumes by 1.6% on average. Its competing phases and elements may have used any of our builds. Put on one zero, their energies agreed within 0.13 meV per atom in nine of ten, but about one magnetic run in fifty ended in another state."}, "notes": ["A learned potential took the relaxation's first steps, and DFT finished it. No distortion of lower symmetry was looked for, except any that an order of spins or orbitals brings, so the crystal may be unstable against one.", "The hull is built from a list of measured and predicted phases of these elements, in the same method. Most of those were relaxed by a learned potential and then loosely by DFT, which in a few left the potential's cell as it was.", "In our tests the cohesive energies of 22 transition metals missed by 0.4 eV per atom on average, and a compound carries its elements' errors in proportion.", "The states at the Fermi level are averaged over about 0.1 eV.", "A label such as As1 counts that element's sites, in the structure's order.", "The formation energy is relative to hcp Sc (ferromagnetic in r²SCAN, unlike the real metal; the moments lower that metal by about 40 meV per Sc atom), ω-Ti (lower in r²SCAN than its usual form) and black As (not its usual form).", "Our list of phases has no other structure of this formula, so none was compared."], "caution": "Some of these results are doubtful; see the notes after them.", "values": {"formation_energy_eV_per_atom": -1.36, "energy_above_hull_meV_per_atom": 56, "cohesive_energy_eV_per_atom": 4.92, "band_gap_eV": 0.0, "states_at_fermi_level_per_eV_per_atom": 0.38, "unenhanced_sommerfeld_coefficient_mJ_per_K2_per_mol_of_atoms": 0.89, "density_g_per_cm3": 5.19, "volume_Å3_per_atom": 19.32, "magnetic_order": "antiferromagnetic", "kind_of_order_is_decided_in_this_method": false, "net_moment_μB_per_formula_unit": 0.0, "dimensions_of_bonding": 3, "is_polar": false, "nearest_neighbours_Å": {"Ti–As": 2.61, "Sc–As": 2.68}, "neighbours": {"Sc": "6 As (1 at 2.68, 4 at 2.69 and 1 at 2.74 Å) [ScAs₆ octahedron]", "Ti": "6 As (2 at 2.61 and 4 at 2.69 Å) [TiAs₆ octahedron]", "As1": "2 Sc at 2.68 Å and 4 Ti at 2.69 Å", "As2": "1 Ti at 2.61 Å and 5 Sc (4 at 2.69 and 1 at 2.74 Å)"}, "shortest_distances_of_other_pairs_Å": {"Sc–Sc": 3.79, "Sc–Ti": 3.8, "Ti–Ti": 3.8}, "lowest_mixture_of_other_formulas": [{"formula": "ScAs", "space_group": "Fm-3m", "share_of_atoms": 0.667, "formation_energy_eV_per_atom": -1.593, "structure_is_from": "the Materials Project"}, {"formula": "TiAs", "space_group": "P6_3/mmc", "share_of_atoms": 0.333, "formation_energy_eV_per_atom": -1.06, "structure_is_from": "the Materials Project"}], "energy_above_that_mixture_meV_per_atom": 56}, "structure": {"cell": {"a": 3.8, "c": 16.059}, "sites": [["Sc", "4e", 0, 0, 0.3331], ["Ti", "2a", 0, 0, 0], ["As", "2b", 0, 0, 0.5], ["As", "4e", 0, 0, 0.1625]], "relaxed_in": "r²SCAN", "before_relaxation": {"source": "a calculated one from the Alexandria database", "space_group": "I4/mmm", "cell": {"a": 3.808, "c": 16.121}, "sites": [["Sc", "4e", 0, 0, 0.3327], ["Ti", "2a", 0, 0, 0], ["As", "2b", 0, 0, 0.5], ["As", "4e", 0, 0, 0.1625]]}}, "notes_on_the_results": {"notes": ["Through its 6 As, Sc shares edges with 8 Sc and 4 Ti, and corners with 5 Sc (Sc–As–Sc 177 to 180°) and 1 Ti. Through its 6 As, Ti shares edges with 8 Sc and 4 Ti, and corners with 2 Sc and 4 Ti (Ti–As–Ti 180°).", "The magnetic order is undecided, since the lowest states are too close to rank with confidence. Only some starts reach its moments, and DFT often gives such a metal moments that the real one lacks, so this one's may not be real."]}, "run_times": {"relaxation_and_ground_state": ["The learned potential PET-MAD, first guess at the structure, which DFT may not use (6 atoms): 12 s on 4 vCPUs (AMD EPYC).", "r²SCAN single point, 10 runs: from 6 s (6 atoms, 243 k-points, light settings) to 24 s (12 atoms, 196 k-points, spin-polarised, light settings) on 4 vCPUs (Intel Xeon), summing to 1.7 min.", "r²SCAN single point, 3 runs (12 atoms, spin-polarised): from 11 s (200 k-points, light settings) to 36 s (400 k-points) on 16 vCPUs (Intel Xeon), summing to 69 s.", "r²SCAN relaxation (6 atoms, 400 k-points, 4 steps): 15 s on 4 vCPUs (Intel Xeon).", "r²SCAN single point with band energies (12 atoms, 400 k-points, bands at 282 k-points, spin-polarised): 81 s on 16 vCPUs (Intel Xeon).", "Together these used 48 vCPU-minutes."]}}